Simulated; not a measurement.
{"formula": "ScNpO3", "space_group": "Pnma", "property": "Mössbauer parameters", "of": {"nucleus": "237Np"}, "method": {"name": "r²SCAN", "program": "dft", "known_error": "In our tests its isomer shifts missed 6 measured ones by 6 mm/s on average, of a range of 92."}, "notes": ["The parameters are for atoms at rest. They are calculated with harder PAW data than usual. Velocities are for the γ ray of 59.54 keV. They are calculated without the U, on the structure and in the magnetic order that r²SCAN+U gave. The coupling is eQVzz, for the ground level's tabulated quadrupole moment Q of +3886 mb (Stone, IAEA, INDC(NDS)-0833, 2021).", "The isomer shift is against NpAl₂, from the density at the nucleus by a straight line that is fitted to the measured shifts of 6 sites. So few sites, of which only one is in a metal, make the known error itself unsure. The one of Np(VI) was missed by 16 mm/s when it was left out of the fit. We haven't compared this nucleus's calculated couplings with measured ones.", "Spin–orbit coupling is left out, which can move the gradients at and beside Np. In our tests it moved some heavy elements' by next to nothing, and Bi's in Bi₂Se₃ by over half.", "The gradients are those of the magnetic state, whose order, uneven filling of the orbitals or slight distortion can give a site a gradient or an asymmetry that the structure's symmetry forbids.", "The remaining notes are on the crystal's structure and ground state.", "The ground state's moments on neptunium are the spins alone, without the orbital moments that spin–orbit coupling brings. The real moments on neptunium, and their order, may be quite different, or they may vanish.", "With spin–orbit coupling a gap in r²SCAN+U is usually too narrow, so it needn't be nearer the real one than the gap without.", "r²SCAN+U can choose the wrong magnetic order, or give one to a crystal that really has none."], "caution": "The crystal's structure or ground state is in some doubt; see the notes after the results.", "structure": {"cell": {"a": 5.823, "b": 8.013, "c": 5.588}, "sites": [["Sc", "4a", 0, 0, 0], ["Np", "4c", 0.053, 0.25, 0.4891], ["O", "4c", 0.4642, 0.25, 0.6034], ["O", "8d", 0.1945, 0.5521, 0.6925]], "relaxed_in": "r²SCAN+U (U = 1 eV on Np)", "starting_structure": "a calculated one from the Open Quantum Materials Database"}, "values": {"sites": {"Np": {"isomer_shift_mm_per_s": 28, "quadrupole_coupling_mm_per_s": null}}}, "ground_state": {"method": "r²SCAN+U", "program": "dft", "energy_above_hull_meV_per_atom": 0, "magnetic_order": "antiferromagnetic"}, "notes_on_the_results": {"notes": ["At Np the calculation gives a quadrupole coupling eQVzz of −58.01 mm/s, from Vzz = −29.6 at 59° to its shortest bond (to O) and η = 0.42, with Vzz in 10²¹ V/m².", "No quadrupole coupling is given as a value, since the f shell may be partly filled, and this calculation can't be relied on for which of its orbitals are filled.", "No hyperfine field is given, since at Np it usually comes mostly from the 5f electrons' orbital moment, which needs spin–orbit coupling.", "The remaining notes are on the crystal's structure and ground state.", "The electrons with a U may settle in several states, and this is the lowest that a search found in this cell."]}, "run_times": {"this_property": ["r²SCAN single point (20 atoms, 36 k-points, spin-polarised): 99 s on 4 vCPUs (Intel Xeon).", "r²SCAN single point (20 atoms, 150 k-points, spin-polarised): 58 s on 16 vCPUs (AMD EPYC).", "r²SCAN single point with electric field gradients (20 atoms, 150 k-points, spin-polarised, 800 eV cutoff): 4.5 min on 16 vCPUs (Intel Xeon).", "Together these used 93 vCPU-minutes."]}}